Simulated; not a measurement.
{"formula": "YVF5", "space_group": "C2/c", "property": "a calculation that gave no result", "of": {"calculation": "magnetocrystalline anisotropy", "settings": {"functional": "r2SCAN", "self-consistent": false}}, "method": {"name": "magnetocrystalline anisotropy, for the crystal as relaxed in r²SCAN+U (U = 1 eV on V)", "program": "dft"}, "notes": ["The remaining notes are on the crystal's structure and ground state.", "In our tests on five chlorides and bromides, the gap in r²SCAN with a U was up to 1.5 eV too narrow. We have tested no fluoride, whose gap may be several eV too narrow.", "r²SCAN+U can choose the wrong magnetic order, or give one to a crystal that really has none."], "caution": "The crystal's structure or ground state is in some doubt; see the notes after the results.", "structure": {"cell": {"a": 9.117, "b": 6.698, "c": 7.598, "beta": 114.3}, "sites": [["Y", "4e", 0, 0.45, 0.25], ["V", "4a", 0, 0, 0], ["F", "4e", 0, 0.1168, 0.25], ["F", "8f", 0.0082, 0.314, 0.9648], ["F", "8f", 0.245, 0.0271, 0.627]], "relaxed_in": "r²SCAN+U (U = 1 eV on V)", "starting_structure": "a calculated one from the Alexandria database"}, "ground_state": {"method": "r²SCAN+U", "program": "dft", "energy_above_hull_meV_per_atom": 69, "magnetic_order": "antiferromagnetic", "kind_of_order_is_decided_in_this_method": false}, "notes_on_the_results": {"notes": ["The anisotropy is not settled, since second variation comes out unstable, and self-consistent runs alone aren't made for an order of so low a symmetry. The finest k-mesh has 48 points, with a smearing of 0.05 eV. An unstable response may be the method's fault, or the calculated collinear order may be no minimum.", "The remaining notes are on the crystal's structure and ground state.", "The magnetic order is undecided, since the lowest states are too close to rank with confidence.", "The gap depends on the order: in r²SCAN+U and on the same k-points, another state, with a net moment of 3.0 μB per formula unit, has a gap that is 0.31 eV narrower."]}, "run_times": {"this_calculation": ["r²SCAN single point with force-theorem magnetic anisotropy, stopped by an error, 3 runs (14 atoms, 48 k-points, spin-polarised): 26 to 41 s each on 16 vCPUs (AMD EPYC), summing to 98 s.", "r²SCAN single point (14 atoms, 48 k-points, spin-polarised): 31 s on 4 vCPUs (AMD EPYC).", "pymatgen, Ewald sums of magnetic dipoles: 1 s on 4 vCPUs (Intel Xeon).", "Together these used 28 vCPU-minutes."]}}